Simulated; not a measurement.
{"material": "amorphous W₆₂Zr₂₁N₁₇", "nominal_atomic_percent": {"N": 17.0, "W": 62.0, "Zr": 21.0}, "how_its_cells_were_made": "The learned potential PET-MAD-S 1.6 cooled 6 melts of about 100 atoms (starting temperature 4400 to 4500 K) at 97 to 300 K/ps, with its pressure corrected to DFT's, to 45% of their starting temperature, and then to 300 K in a few ps. VASP, in r²SCAN at one k-point, without spin, then relaxed each glass's atoms and volume at 0 K. Springs keep nitrogen atoms from pairing while a cell is hot, so a real melt might lose that nitrogen as gas. So fast a quench leaves more disorder than a real glass has, and the composition may really crystallise or unmix.", "cell": "Number 1 of 6. One cell's values scatter about the glass's.", "atoms_in_the_cell": {"N": 18, "W": 65, "Zr": 22}, "structure": {"method": "A learned potential's quench, relaxed in r²SCAN by VASP.", "cubic_cell_side_angstrom": 11.865, "positions_angstrom": {"N": [[3.19, 2.76, 6.95], [9.14, 3.89, 8.35], [10.07, 0.17, 7.65], [4.7, 1.51, 10.62], [9.81, 2.57, 5.92], [0.77, 9.73, 6.97], [4.51, 2.04, 2.88], [9.86, 5.52, 4.92], [11.08, 8.22, 5.48], [6.41, 1.95, 7.77], [0.64, 6.21, 1.8], [9.43, 6.95, 7.94], [3.37, 4.85, 2.86], [5.83, 4.91, 5.09], [2.79, 8.78, 3.56], [7.25, 2.86, 4.31], [5.34, 7.93, 5.24], [6.72, 3.22, 11.14]], "W": [[3.96, 9.13, 1.85], [4.84, 5.56, 8.39], [2.69, 1.42, 11.15], [6.44, 9.26, 6.6], [9.56, 0.47, 9.77], [6.41, 0.17, 6.43], [6.29, 3.02, 6.07], [0.54, 6.0, 11.55], [4.17, 10.68, 7.37], [7.5, 11.54, 11.59], [10.18, 6.65, 9.9], [1.22, 3.3, 6.57], [10.4, 2.3, 2.22], [10.48, 11.58, 3.16], [0.26, 11.49, 10.84], [1.94, 6.05, 6.46], [7.99, 4.9, 4.67], [10.75, 3.52, 4.42], [8.34, 6.28, 2.42], [2.91, 6.35, 9.86], [11.58, 9.93, 1.19], [6.44, 9.11, 11.27], [11.23, 8.12, 7.61], [2.04, 8.62, 8.2], [2.26, 10.59, 0.46], [11.58, 10.82, 8.44], [8.09, 3.38, 2.5], [7.81, 7.98, 8.79], [6.63, 1.63, 9.84], [3.99, 7.6, 6.83], [2.83, 2.86, 1.85], [2.58, 3.84, 8.68], [6.07, 10.69, 2.02], [6.08, 0.98, 3.85], [11.53, 2.18, 11.54], [8.09, 0.56, 2.16], [1.79, 11.54, 6.72], [1.0, 1.52, 9.05], [3.75, 0.22, 2.14], [7.87, 10.52, 4.47], [10.05, 0.09, 0.5], [4.96, 8.6, 8.96], [5.58, 6.61, 10.7], [6.0, 7.38, 1.49], [2.57, 10.85, 9.52], [1.99, 4.22, 4.17], [0.85, 1.8, 4.05], [6.82, 8.13, 3.85], [1.43, 8.11, 1.94], [10.57, 7.36, 0.91], [9.74, 4.69, 0.44], [0.63, 5.91, 8.7], [0.43, 4.14, 1.81], [8.54, 2.4, 11.8], [8.18, 6.99, 11.55], [4.75, 11.29, 10.94], [11.42, 1.39, 6.41], [6.73, 4.8, 0.62], [8.66, 1.3, 4.65], [4.06, 4.44, 6.18], [1.68, 3.81, 11.19], [8.69, 10.5, 7.46], [0.82, 0.87, 1.51], [6.82, 10.75, 9.06], [3.56, 8.52, 11.25]], "Zr": [[10.84, 10.57, 5.78], [9.03, 7.67, 5.83], [1.4, 8.54, 5.24], [5.67, 1.83, 0.88], [1.59, 10.81, 3.48], [3.56, 1.64, 5.06], [10.83, 3.74, 9.62], [8.5, 9.39, 1.57], [10.5, 8.81, 3.48], [8.64, 1.98, 7.61], [9.54, 9.51, 10.47], [6.53, 6.33, 6.57], [4.56, 3.79, 10.71], [3.81, 6.84, 3.98], [5.33, 4.06, 3.19], [10.22, 5.05, 7.02], [0.65, 8.57, 10.6], [7.68, 4.58, 9.62], [11.74, 6.18, 3.95], [3.36, 5.87, 0.99], [4.23, 1.46, 8.34], [4.51, 10.11, 4.58]]}}, "density": {"method": "The volume that VASP's r²SCAN gave after the learned potential's quench.", "known_error": "Against 31 measured amorphous metals it was 3% high on average, and its root-mean-square error in a change was 9%.", "g_per_cm3": 14.1}, "resistivity": {"method": "Calculated by the Kubo–Greenwood formula, in r²SCAN without spin, by our plane-wave PAW DFT code, at 500 eV on a shifted 3×3×3 mesh. The formula's delta function is broadened to a half-width of 0.1 eV at 1/e of its height. The conductivity is averaged over the axes. The structure is VASP's relaxed one, with no thermal motion, so the temperature enters only by the Fermi function. Spin–orbit coupling, localisation beyond the cell, and a real sample's impurities, voids and surfaces are left out.", "known_error": "It narrowly missed our bar on 93 measured amorphous metals with under 40% of Mn, Fe and Co. It was about 10% low on average, and the root-mean-square error of the logarithm was 26% (32% among films), against 53% for one constant. By a split made afterwards, the 71 that are based on transition metals give 21% against 28%, with 83% of clearly different pairs in the right order, where our bar is 85%. All ten that measure over 300 µΩ cm came out at 0.4 to 0.7 of that. Only one of the 93 held nitrogen, and none was a boride or phosphide of an early transition metal.", "cautions": ["Some of these results are doubtful; see the notes after them."], "at_300_k_microohm_cm": 188.0, "at_other_broadenings_microohm_cm": {"0.05 eV": 213.0, "0.2 eV": 177.0, "0.4 eV": 173.0}, "notes_on_the_results": {"cautions": ["In this cell, Bragg reflections are stronger than in most of our glasses, and such partial order can lower the resistivity.", "In this cell, the program found no broadening at which the conductivity is level at 300 K.", "Among the checked alloys that were calculated at 100 to 200 µΩ cm, one constant did as well as this method (22%), so a small difference from another such alloy may not be real."]}}, "density_of_states": {"method": "Our sums over the same levels, in r²SCAN without spin, by our plane-wave PAW DFT code, each broadened by exp(−x²/s²) with s = 0.15 eV, and counting both spins.", "known_error": "It wasn't checked against measurements. A measured Sommerfeld coefficient is larger than the bare one, by the electrons' coupling to vibrations and spins.", "at_the_fermi_level_per_ev_and_atom": 0.6}, "run_times": ["r²SCAN ground state and Kubo–Greenwood sums in our DFT code (105 atoms): 292 s on 16 vCPUs (AMD EPYC)."]}